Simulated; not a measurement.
{"formula": "BaSrNI", "space_group": "R-3m", "property": "effective masses", "method": {"name": "r²SCAN+rVV10 without spin–orbit coupling or phonons, as the bare bands' conductivity masses, averaged over each edge's carriers at 300 K", "program": "The DFT code and BoltzTraP2 26.3.1", "known_error": "We have no test on bands as narrow as its holes', whose masses depend strongly on the functional, and whose real carriers often hop as small polarons, while in our tests the electrons' masses of 12 semiconductors were 8% off HSE06's."}, "notes": ["A carrier's mass is the harmonic mean over directions.", "The distance to the next band is the least at one k-point, among the states within 0.1 eV of the edge.", "Values are capped at 50 mₑ. A heavier mass is only rough, and the interpolation's noise can make it far too light.", "Coordinates of k are in the reciprocal axes of the conventional cell.", "The remaining notes are on the crystal's structure and ground state.", "The gap in r²SCAN+rVV10 is typically 20 to 30% too narrow, by our tests."], "structure": {"cell": {"a": 4.078, "c": 48.019}, "sites": [["Ba", "6c", 0, 0, 0.1097], ["Sr", "6c", 0, 0, 0.3856], ["N", "6c", 0, 0, 0.2543], ["I", "3a", 0, 0, 0], ["I", "3b", 0, 0, 0.5]], "relaxed_in": "r²SCAN+rVV10", "starting_structure": "a calculated one, made by putting other elements into a structure from the Materials Project or the Crystallography Open Database and relaxing it with the learned potential PET-OMat"}, "values": {"electron_mass_mₑ": 0.55, "electron_masses_by_direction_mₑ": {"in the ab plane": 0.5, "along c": 0.67}, "electron_density_of_states_mass_mₑ": 1.3, "effective_density_of_conduction_states_at_300_K_per_cm3": 3.8e+19, "conduction_bottom_at": "zone-boundary point k = (0, 0.5, 1)", "distance_to_the_next_conduction_band_eV": 0.25, "hole_mass_mₑ": 5.8, "hole_masses_by_direction_mₑ": {"in the ab plane": 4.0, "along c": "over 50"}, "hole_density_of_states_mass_mₑ": 9.8, "effective_density_of_valence_states_at_300_K_per_cm3": 7.7e+20, "valence_top_at": "zone-boundary point k = (0, 0.5, 1)", "distance_to_the_next_valence_band_eV": 0.0}, "ground_state": {"method": "r²SCAN+rVV10", "program": "dft", "energy_above_hull_meV_per_atom": 7, "magnetic_order": "none"}, "notes_on_the_results": {"notes": ["Holes, whose edge lies at the zone-boundary point k = (0, 0.5, 1): 4.03 mₑ in the ab plane and 53 along c, with a harmonic mean of 5.83. Their density-of-states mass, with all bands and valleys, is 9.81 mₑ. At the edge's own wavevector, the next band lies 0.10 eV lower. Among the states within 0.1 eV of the edge, that vertical distance falls to zero."]}, "run_times": {"this_property": ["r²SCAN+rVV10 single point with band energies (8 atoms, 49 k-points, bands at 30 k-points): 17 s on 4 vCPUs (Intel Xeon).", "r²SCAN+rVV10 single point with band energies, 5 runs (8 atoms, 49 k-points): from 6 s (bands at 250 k-points) to 10 s (bands at 145 k-points) on 16 vCPUs, summing to 38 s.", "BoltzTraP2, band interpolation and Boltzmann transport (8 atoms, 7 bands, 602 irreducible k-points): 25 s on 4 vCPUs (AMD EPYC).", "Together these used 13 vCPU-minutes."]}}